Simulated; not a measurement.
{"formula": "TlPb2BrF4", "space_group": "P4/mmm", "property": "effective masses", "method": {"name": "r²SCAN without spin–orbit coupling or phonons, as the bare bands' conductivity masses, averaged over each edge's carriers at 300 K", "program": "The DFT code and BoltzTraP2 26.3.1", "known_error": "Without spin–orbit coupling, masses in compounds of Tl, Pb, Bi, Po or At can be far off, and in our tests on two lead chalcogenides were about four times the measured ones or more."}, "notes": ["A carrier's mass is the harmonic mean over directions.", "The distance to the next band is the least at one k-point, among the states within 0.1 eV of the edge.", "Spin–orbit coupling on its heavy atoms can change the masses markedly.", "The remaining notes are on the crystal's structure and ground state.", "Without spin–orbit coupling, the gap in r²SCAN of a halide of Tl or Pb is typically about 10% too narrow.", "With spin–orbit coupling a gap in r²SCAN is usually too narrow, so it needn't be nearer the real one than the gap without."], "structure": {"cell": {"a": 4.095, "c": 10.276}, "sites": [["Tl", "1a", 0, 0, 0], ["Pb", "2h", 0.5, 0.5, 0.3048], ["Br", "1b", 0, 0, 0.5], ["F", "4i", 0, 0.5, 0.1906]], "relaxed_in": "r²SCAN", "starting_structure": "a calculated one from the Alexandria database"}, "values": {"electron_mass_mₑ": 0.46, "electron_masses_by_direction_mₑ": {"in the ab plane": 0.37, "along c": 0.88}, "electron_density_of_states_mass_mₑ": 0.47, "effective_density_of_conduction_states_at_300_K_per_cm3": 8.1e+18, "conduction_bottom_at": "Z", "distance_to_the_next_conduction_band_eV": 2.17, "hole_mass_mₑ": 2.4, "hole_masses_by_direction_mₑ": {"in the ab plane": 2.0, "along c": 4.3}, "hole_density_of_states_mass_mₑ": 6.7, "effective_density_of_valence_states_at_300_K_per_cm3": 4.3e+20, "valence_top_at": "R", "distance_to_the_next_valence_band_eV": 0.25}, "ground_state": {"method": "r²SCAN", "program": "dft", "energy_above_hull_meV_per_atom": 48, "magnetic_order": "none"}, "run_times": {"this_property": ["r²SCAN single point with band energies, 2 runs (8 atoms, 64 k-points): 6 s (bands at 35 k-points) and 8 s (bands at 40 k-points) on 4 vCPUs (Intel Xeon).", "r²SCAN single point with band energies, 4 runs (8 atoms, 64 k-points): from 7 s (bands at 257 k-points) to 10 s (bands at 320 k-points) on 16 vCPUs (Intel Xeon), summing to 35 s.", "BoltzTraP2, band interpolation and Boltzmann transport (8 atoms, 4 bands, 507 irreducible k-points): 15 s on 4 vCPUs (AMD EPYC).", "Together these used 11 vCPU-minutes."]}}